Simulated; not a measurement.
{"formula": "YGa2", "space_group": "P6/mmm", "property": "Bader charges", "method": {"name": "r²SCAN, with Bader's analysis of the density", "program": "our DFT code", "known_error": "In our tests on over 100 crystals, our DFT code's and VASP's mean charges of an element differed by 0.01 e in the median, and by about 0.3 e at most, in perchlorates, where our DFT code's match a calculation with all the electrons."}, "notes": ["A Bader charge is not an oxidation state: in a salt it's usually smaller, and in an alloy it also counts how the atoms share the space.", "Our own script averages the atoms' charges, and gives any maximum of the density on a bond between two like atoms of a non-metal or metalloid to those atoms.", "Electrons between the atoms, as in an electride, count as an atom's unless the density has a maximum there."], "caution": "The crystal's structure or ground state is in some doubt; see the notes after the results.", "structure": {"cell": {"a": 4.176, "c": 4.135}, "sites": [["Y", "1a", 0, 0, 0], ["Ga", "2d", "1/3", "2/3", 0.5]], "relaxed_in": "r²SCAN", "starting_structure": "a measured one from the Crystallography Open Database"}, "values": {"mean_charges_e": {"Y": 1.65, "Ga": -0.82}, "mean_basin_volumes_Å3": {"Y": 16.9, "Ga": 22.8}}, "ground_state": {"method": "r²SCAN", "program": "our DFT code", "energy_above_hull_meV_per_atom": 0, "magnetic_order": "none"}, "notes_on_the_results": {"notes": ["The remaining notes are on the crystal's structure and ground state.", "Learned potentials relaxed some other structures of this formula and put them higher, and DFT didn't calculate them, so one may still be lower."]}, "run_times": {"this_property": ["Our DFT code, r²SCAN single point with Bader charges (3 atoms, 16×16×16 k-mesh): 14 s on 4 vCPUs (Intel Xeon)."]}}